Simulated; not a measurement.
{"formula": "Fe4GeO8", "space_group": "C2/m", "property": "orbital make-up of the electronic states", "method": {"name": "r²SCAN+U (U = 2.5 eV on Fe), with Löwdin's projections of the states", "program": "our DFT code", "known_error": "In our tests on eleven compounds of Cr to Ni, VASP's U, which acts on other orbitals than our DFT code's, gave the d states 1 to 9 points more of the valence edge, in one made the lowest empty state another band's, and moved the d states' centre up by up to 0.4 eV and the anion's p down by up to 0.6 in the five where those were compared, while another choice of orbitals often changes a share by 10 to 60% of itself."}, "notes": ["Our DFT code projects the states on free atoms' orbitals, made orthogonal by Löwdin's method, and our own script averages over energy, so counts and shares are approximate.", "A shell's centre is the mean energy of the middle 80% of its filled states, over all its element's atoms, and its marks are the means around their 10% and 90% points. Its count includes its share of the bonds, so a formally empty shell has one too.", "What a shell has below the lowest energy that is counted, as in the 2s bands of N, O and F, is left out, so its count can be short.", "Energies are from the valence-band top, and states are counted down to −12 eV, or −17 for Ge 4s. A shell may have gaps between its marks, so its centre is a mean and needn't be a level. Weight in a distant band can pull a mark far out, and the centre too.", "The U lowers the filled states of the shell that it acts on and raises the empty ones, so these figures depend on its size.", "The shares of the highest filled and the lowest empty state are means over any states that are degenerate with them. Those within 0.3 eV can differ, since a flatter band nearby can outweigh that state.", "The rest of the states lies in shells that aren't named, such as most elements' outer s, or in no orbital, as between the atoms. Most metals' empty p shells aren't projected on, so their neighbours' counts and shares take in part of that weight.", "The remaining notes are on the crystal's structure and ground state.", "A non-collinear magnetic order, of which none was calculated, may be lower.", "In our tests on oxides, the gap in r²SCAN with a U missed measured ones by 0.5 eV on average, and was about as often too wide as too narrow.", "r²SCAN+U can choose the wrong magnetic order, or give one to a crystal that really has none."], "caution": "The crystal's structure or ground state is in some doubt; see the notes after the results.", "values": {"filled_shells": {"Fe 3d": {"electrons_per_atom": 5.7, "centre_eV": -5.44, "lower_mark_eV": -7.0, "upper_mark_eV": -1.5}, "Ge 4s": {"electrons_per_atom": 0.6, "centre_eV": -7.85, "lower_mark_eV": -8.6, "upper_mark_eV": -5.1}, "Ge 4p": {"electrons_per_atom": 0.9, "centre_eV": -4.73, "lower_mark_eV": -6.7, "upper_mark_eV": -2.7}, "O 2p": {"electrons_per_atom": 5.1, "centre_eV": -2.87, "lower_mark_eV": -6.2, "upper_mark_eV": -0.7}}, "shares_within_0.3_eV_of_the_valence_band_top_percent": {"O 2p": 77, "Fe 3d": 20, "the rest": 3}, "shares_within_0.3_eV_of_the_conduction_band_bottom_percent": {"Fe 3d": 91, "O 2p": 7, "Ge 4s": 1, "the rest": 2}, "shares_of_the_highest_filled_state_percent": {"O 2p": 78, "Fe 3d": 19, "the rest": 3}, "shares_of_the_lowest_empty_state_percent": {"Fe 3d": 88, "O 2p": 4, "Ge 4s": 4, "the rest": 3}}, "structure": {"cell": {"a": 12.534, "b": 3.031, "c": 9.564, "beta": 125.32}, "sites": [["Fe", "4i", 0.2441, 0, 0.6411], ["Fe", "4i", 0.463, 0, 0.2842], ["Ge", "2a", 0, 0, 0], ["O", "4i", 0.1096, 0, 0.6922], ["O", "4i", 0.1587, 0, 0.2109], ["O", "4i", 0.354, 0, 0.5402], ["O", "4i", 0.4445, 0, 0.0735]], "relaxed_in": "r²SCAN+U (U = 2.5 eV on Fe)", "starting_structure": "a calculated one from the Open Quantum Materials Database"}, "ground_state": {"method": "r²SCAN+U", "program": "our DFT code", "energy_above_hull_meV_per_atom": 58, "magnetic_order": "antiferromagnetic"}, "notes_on_the_results": {"notes": ["The remaining notes are on the crystal's structure and ground state.", "In its magnetic order, a distortion strains the crystal by up to 0.3% and shifts atoms by up to 0.03 Å, which is averaged out in the structure that is given."]}, "run_times": {"this_property": ["Our DFT code, r²SCAN+U single point with density of states (26 atoms, 80 k-points, 630-point k-mesh for the density of states, spin-polarised): 3.2 min on 16 vCPUs (AMD EPYC)."]}}